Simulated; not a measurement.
{"formula": "Sc4Co3Ga", "space_group": "P4/mmm", "property": "magnetic moments under pressure", "method": {"name": "r²SCAN, from cells of slightly less and more volume with the shape and atoms relaxed, at 0 K", "program": "dft", "known_error": "In our tests of r²SCAN on three strongly magnetic metals, the net moment's fall with pressure was within 12% of the measured one in two of them, but three times too small in YFe₂, and in 29 crystals whose d ln m/d ln V was 1 or more, another meta-GGA found no magnetic order in half, and typically differed by a factor of two in the rest."}, "notes": ["The remaining notes are on the crystal's structure and ground state.", "r²SCAN puts the magnetic metals Cr, Fe and Co too low in energy beside many of their compounds, so one that has been made can seem unstable, most of all where that element is among its competing phases.", "r²SCAN can give a metal moments that are too large, or that the real one lacks, and can choose the wrong order."], "caution": "The crystal's structure or ground state is in some doubt; see the notes after the results.", "values": {"log_moment_slope_with_log_volume": 1.68, "hydrostatic_bulk_modulus_GPa": 94.9}, "structure": {"cell": {"a": 3.193, "c": 12.881}, "sites": [["Sc", "2g", 0, 0, 0.1204], ["Sc", "2g", 0, 0, 0.3596], ["Co", "1c", 0.5, 0.5, 0], ["Co", "2h", 0.5, 0.5, 0.2469], ["Ga", "1d", 0.5, 0.5, 0.5]], "relaxed_in": "r²SCAN", "starting_structure": "a guess, made by putting other elements into another crystal's structure, and relaxing or resizing it with learned potentials"}, "ground_state": {"method": "r²SCAN", "program": "dft", "energy_above_hull_meV_per_atom": 2, "magnetic_order": "antiferromagnetic"}, "notes_on_the_results": {"notes": ["With 2% less and more volume (steps of 0.02 in ln V), and the shape and atoms relaxed, in the same magnetic order, the pressure changes by +1.98 and −1.82 GPa, which is a bulk modulus of 94.9 GPa. Each 1% of volume changes a by 0.33% and c by 0.33%.", "The integral of the spin density's size, which is 0.84 μB per atom, changes by −3.42% when squeezed and by +3.31% when stretched, so d ln m/d ln V is 1.68.", "The remaining notes are on the crystal's structure and ground state.", "Learned potentials relaxed some other structures of this formula and put them higher, and DFT didn't calculate them, so one may still be lower."]}, "run_times": {"this_property": ["r²SCAN relaxation in a fixed cell, 5 runs (16 atoms, 324 k-points, spin-polarised): from 26 s (1 step) to 45 s (3 steps) on 16 vCPUs (AMD EPYC), summing to 3.1 min."]}}